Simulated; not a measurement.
{"formula": "V5MoSi2", "space_group": "P-4m2", "property": "magnetic ground state among collinear orders", "method": {"name": "r²SCAN", "program": "dft", "known_error": "On metals of V to Ni other than oxides and halides in our tests, it told rightly whether a magnet has a net moment or is an antiferromagnet in 82 of 96, made strong magnets' net moments 14% too large on average, and gave moments to 13 of 22 that have no magnetic order. Its competing phases and elements may have used any of our builds. Put on one zero, their energies agreed within 0.13 meV per atom in nine of ten, but about one magnetic run in fifty ended in another state."}, "notes": ["The moments are spins alone, and a site's is that within a sphere whose radius is about 0.4 of its atom's shortest bond.", "A label such as V1 counts that element's sites, in the structure's order.", "Moments that are too large can reverse the polarisation's sign, as they do in iron.", "In our tests r²SCAN made most magnetic metals' net moments too large, a few by over half. A weak moment can be several times too large, and even a large one may not be real."], "caution": "Some of these results are doubtful; see the notes after them.", "values": {"magnetic_order": "ferromagnetic", "kind_of_order_is_decided_in_this_method": false, "net_moment_μB_per_formula_unit": 0.64, "magnetisation_T": 0.071, "site_moments_μB": {"V1": 0.13, "V2": 0.09}, "spin_polarisation_at_fermi_level_percent": -32, "list_of_orders": [{"order": "parallel spins", "energy_meV_per_magnetic_atom": 0}, {"order": "no moments", "energy_meV_per_magnetic_atom": 0.8}]}, "structure": {"cell": {"a": 4.704, "c": 4.728}, "sites": [["V", "1a", 0, 0, 0], ["V", "4k", 0.2526, 0.5, 0.2516], ["Mo", "1d", 0, 0, 0.5], ["Si", "2g", 0, 0.5, 0.7565]], "relaxed_in": "r²SCAN", "starting_structure": "a calculated one from the Open Quantum Materials Database"}, "ground_state": {"method": "r²SCAN", "program": "dft", "energy_above_hull_meV_per_atom": 2}, "notes_on_the_results": {"notes": ["By their coarse meshes of k-points, the list's energies can be several meV off.", "The polarisation is averaged over about 0.1 eV, and is negative since it favours the minority spin.", "The magnetic order is undecided, since the lowest states are too close to rank with confidence. One of them has no moments, and the values are for another. DFT often gives a metal weak moments that the real one lacks, so this one's may not be real.", "This is the lowest state found from eight collinear starts. The list's distances and energies, per V, are from rougher runs with fewer k-points, on the structure relaxed from parallel spins. With the full k-points, and relaxed only where that promised a gain, the best other state lies 1.2 meV per V higher."]}}